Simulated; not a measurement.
{"formula": "ScPt6Ga", "space_group": "P4/mmm", "property": "orbital make-up of the electronic states", "method": {"name": "r²SCAN, with Löwdin's projections of the states", "program": "our DFT code", "known_error": "In our tests on 61 crystals, our DFT code and VASP agreed within 0.05 eV on a centre and 1 point on a share nine times in ten, but another choice of orbitals often changes a share by 10 to 60% of itself, and typically moves a centre by 0.1 eV, or by 0.3 for an early metal's d and 0.7 for a metal's p."}, "notes": ["Our DFT code projects the states on free atoms' orbitals, made orthogonal by Löwdin's method, and our own script averages over energy, so counts and shares are approximate.", "A shell's centre is the mean energy of the middle 80% of its filled states, over all its element's atoms, and its marks are the means around their 10% and 90% points. Its count includes its share of the bonds, so a formally empty shell has one too.", "Energies are from the Fermi level, and states are counted down to −12 eV, or −17 for Sc 3d, Ga 4s and Ga 4p. A shell may have gaps between its marks, so its centre is a mean and needn't be a level. Weight in a distant band can pull a mark far out, and the centre too.", "Densities of states are of both spins, and are converged to about 5%, except beside narrow peaks and in dips. Those at the Fermi level are averaged over about 0.1 eV, so beside a steep edge they take in its tail.", "The rest of the states lies in shells that aren't named, such as most elements' outer s, or in no orbital, as between the atoms. Most metals' empty p shells aren't projected on, so their neighbours' counts and shares take in part of that weight.", "The d shell of Sc is wide enough to take in part of the neighbours' states, so its weight in the filled states and at the Fermi level can be too high.", "These states are calculated without spin–orbit coupling, which would split Pt 5d."], "structure": {"cell": {"a": 3.956, "c": 7.845}, "sites": [["Sc", "1a", 0, 0, 0], ["Pt", "1c", 0.5, 0.5, 0], ["Pt", "1d", 0.5, 0.5, 0.5], ["Pt", "4i", 0, 0.5, 0.2544], ["Ga", "1b", 0, 0, 0.5]], "relaxed_in": "r²SCAN", "starting_structure": "a calculated one from the Alexandria database"}, "values": {"filled_shells": {"Sc 3d": {"electrons_per_atom": 1.9, "centre_eV": -3.16, "lower_mark_eV": -6.0, "upper_mark_eV": -0.9}, "Pt 5d": {"electrons_per_atom": 8.9, "centre_eV": -3.45, "lower_mark_eV": -5.8, "upper_mark_eV": -1.2}, "Ga 4s": {"electrons_per_atom": 1.3, "centre_eV": -6.8, "lower_mark_eV": -9.8, "upper_mark_eV": -1.0}, "Ga 4p": {"electrons_per_atom": 2.1, "centre_eV": -5.0, "lower_mark_eV": -7.7, "upper_mark_eV": -1.5}}, "states_at_the_fermi_level_per_eV_per_atom": 0.66, "mean_states_per_eV_per_atom_in_ranges_from_the_fermi_level": {"−1.5 to 0 eV": 0.77, "−0.3 to 0 eV": 0.68, "0 to 0.3 eV": 0.53, "0 to 1.5 eV": 0.23}, "shares_at_the_fermi_level_percent": {"Pt 5d": 88, "Sc 3d": 2, "Ga 4p": 2, "Ga 4s": 1, "the rest": 7}, "states_at_the_fermi_level_per_eV_per_atom_of_its_element": {"Sc 3d": 0.12, "Pt 5d": 0.77, "Ga 4s": 0.032, "Ga 4p": 0.11}}, "ground_state": {"method": "r²SCAN", "program": "our DFT code", "energy_above_hull_meV_per_atom": 0, "magnetic_order": "none"}, "notes_on_the_results": {"notes": ["Within 1.5 eV of the Fermi level the density of states, per eV and atom and averaged over about 0.1 eV, is highest (1.11) at the lower end of that range. Within 1.5 eV of the Fermi level it is lowest (0.083) at +0.75 eV."]}, "run_times": {"this_property": ["Our DFT code, r²SCAN single point with density of states (8 atoms, 405 k-points, 2,601-point k-mesh for the density of states): 14 s on 16 vCPUs (AMD EPYC)."]}}